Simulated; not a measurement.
{"formula": "Ag14Mg2Te9", "space_group": "P-1", "property": "point defect", "of": {"defect": "Mg vacancy"}, "method": {"name": "HSE06 supercell at one k-point, with the atoms held where r²SCAN+rVV10 left them after a search in PBEsol, and corrected for its size", "program": "VASP 6.6.1, with our DFT code for the band gap and the permittivities, and pydefect 0.10.1 for the correction"}, "notes": ["Charges from +2 to −2 were calculated, in a supercell of 75 atoms whose images lie 13.8 Å apart. There, at one mean-value k-point, away from Γ, VASP relaxed 29 defect structures with PBEsol, and then, with r²SCAN+rVV10, the best at each charge that the defect held. A relaxation stops, often at its first step in the second functional, once it is predicted to gain under 4 meV more in the first or 8 meV in the second, and that gain is counted. One that runs out of steps may have up to 50 meV left. The size correction (after Kumagai and Oba) uses a static permittivity taken as 18 to 27 by axis. In our DFT code's perturbation theory with r²SCAN a polar vibration is too near zero in frequency to fix the permittivity, and that vibration is taken as real and very soft. That functional gives this crystal a direct gap of only 0.29 eV, so the permittivity is a rough one, from a coarse k-mesh that avoids the points of high symmetry.", "Only the nearest neighbours are listed, so longer bonds may be left out.", "The remaining notes are on the crystal's structure and ground state.", "The ground state's band edges weren't searched for again with spin–orbit coupling, so its gap with that may be too wide. The ground state's two gaps alone don't show whether spin–orbit coupling has inverted the bands.", "r²SCAN+rVV10 puts Cu's and Ag's filled d levels too high, so such a compound's gap is typically 0.6 to 1.1 eV too narrow, and can close.", "With spin–orbit coupling a gap in r²SCAN+rVV10 is usually too narrow, unless the bands are inverted, so it needn't be nearer the real one than the gap without."], "caution": "Some of these results are doubtful; see the notes after them.", "values": {"host_band_gap_eV": 0.65, "stable_charges": [0, -1, -2], "further_charges_may_be_stable": true, "transition_levels": [{"charges": "0/-1", "above_valence_band_eV": null, "below_conduction_band_eV": null}, {"charges": "-1/-2", "above_valence_band_eV": null, "below_conduction_band_eV": null}]}, "structure": {"cell": {"a": 7.959, "b": 8.086, "c": 11.23, "alpha": 89.65, "beta": 89.21, "gamma": 61.43}, "sites": [["Ag", "2i", 0.0169, 0.2766, 0.3841], ["Ag", "2i", 0.0505, 0.6649, 0.1112], ["Ag", "2i", 0.0839, 0.9419, 0.2576], ["Ag", "2i", 0.2272, 0.0153, 0.5729], ["Ag", "2i", 0.3468, 0.988, 0.0849], ["Ag", "2i", 0.3544, 0.6693, 0.9508], ["Ag", "2i", 0.3961, 0.6698, 0.4312], ["Mg", "2i", 0.2867, 0.3515, 0.7401], ["Te", "1a", 0, 0, 0], ["Te", "2i", 0.054, 0.6236, 0.3571], ["Te", "2i", 0.2999, 0.3351, 0.9889], ["Te", "2i", 0.3353, 0.6706, 0.6913], ["Te", "2i", 0.3991, 0.9958, 0.3348]], "relaxed_in": "r²SCAN+rVV10", "starting_structure": "a calculated one from the Alexandria database"}, "ground_state": {"method": "r²SCAN+rVV10", "program": "our DFT code", "energy_above_hull_meV_per_atom": 56, "magnetic_order": "none"}, "notes_on_the_results": {"notes": ["VASP then ran HSE06 on two of the defect's structures and on the perfect cell, with the atoms held. Those are the states that were stable in r²SCAN or might become so, and the hybrid hasn't tested any other charge. The valence-band top is the perfect cell's highest level, moved by r²SCAN's step from its k-point to the true top, and the gap of 0.7 eV is HSE06's by our DFT code. These values leave out spin–orbit coupling, which narrows the ground state's gap by 0.16 eV.", "A carrier is widely spread in the hybrid. In so small a cell its exchange with itself and the size correction then make its level too deep, so that isn't settled. In our tests such acceptors came out 0.15 to 0.35 eV deeper than measured.", "As the Fermi level rises through the gap, the defect's charge goes from 0 to −1, then −2. (0/−1) isn't settled: at a charge of 0, a further hole may well be held like the one before it, but this method can't show by how much. (−1/−2) isn't settled, and came out 0.05 eV above the valence-band top and 0.60 eV below the conduction-band bottom. It isn't known whether the defect can turn positive.", "Counting from the valence-band top, the study from r²SCAN+rVV10's energies, in the same gap, has (0/−1) shallow, under 0.01 eV from the valence-band top by a hydrogen-like model; (−1/−2) shallow, about 0.038 eV from the valence-band top by a hydrogen-like model.", "At a charge of −2, one Ag atom nearby moves 1.0 Å, and then has 3 Te at 2.70 to 3.02 Å and 2 Ag at 2.91 to 2.95 Å, while one other Ag atom moves 0.6 Å towards the site. At a charge of −1, with one unpaired electron, one Ag atom nearby moves 1.1 Å, and then has 3 Te at 2.71 to 3.01 Å and 3 Ag at 2.87 to 3.20 Å, while one other Ag atom moves 0.6 Å towards the site.", "At a charge of −1 a carrier has a wide orbital, which in so small a cell gains up to 0.07 eV too much by exchange with itself, so it may be bound that much less.", "At a charge of +2, +1, 0 and −1 at least one starting structure didn't settle, or rearranged the whole cell, and is left out. At a charge of 0 or above, the vacancy's holes can bond the anions around it in many ways. So further starting structures brought those anions together, or moved one towards the empty site. The most promising new structures, if any, were also relaxed in r²SCAN+rVV10, and count where it finds them clearly lower. A still lower one isn't ruled out."], "on_the_method": {"known_error": "This sort of defect wasn't checked systematically, but donors' levels deeper than 0.1 eV were 0.3 eV from measured ones on average, and anion vacancies' 0.5 eV."}}, "run_times": {"this_property": ["Our DFT code, r²SCAN single point (25 atoms, 18 k-points): 41 s on 4 vCPUs (Intel Xeon).", "Our DFT code, r²SCAN single point (25 atoms, 75 k-points): 31 s on 16 vCPUs (Intel Xeon).", "Our DFT code, r²SCAN single point with band energies, 3 runs (25 atoms, 48 k-points): from 34 s (bands at 4 k-points) to 71 s (bands at 154 k-points) on 16 vCPUs, summing to 2.4 min.", "Our DFT code, HSE06 single point, 2 runs (25 atoms, 18 k-points): 4.9 to 6.7 min each on 32 vCPUs (Intel Xeon).", "Our DFT code, HSE06 single point with band energies (25 atoms, 18 k-points, bands at 8 k-points): 7.9 min on 32 vCPUs (Intel Xeon).", "Our DFT code, r²SCAN DFPT permittivity and Born charges with their ground state (25 atoms, 18 k-points): 23 min on 16 vCPUs (Intel Xeon).", "Our DFT code, r²SCAN DFPT Γ-point phonons with their ground state (25 atoms, 18 k-points): 5.4 min on 16 vCPUs (Intel Xeon).", "pydefect, finite-size charge corrections, 21 runs: 2 to 3 s each on 4 vCPUs (AMD EPYC), summing to 49 s.", "Its runs, timed or not, include those on the perfect crystal, and the semilocal search for the defect's structures."]}}